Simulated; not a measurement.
{"formula": "Ba3In2P4", "space_group": "C2/c", "property": "refractive index and optical absorption", "method": {"name": "r²SCAN+rVV10 by independent particles, moved to HSE06's gap, without excitons, local fields, phonons or spin–orbit coupling", "program": "dft", "known_error": "In our tests on 54 crystals with direct gaps over 1.2 eV, it missed the refractive index measured below the gap by 3% on average, while Abbe numbers were about a quarter too high, and absorption near the edge was often only half the measured."}, "notes": ["The onsets share the error of HSE06's gap. In our tests on 150 semiconductors to which it gave 1 to 4 eV, HSE06 missed the measured gap by 0.3 eV on average, and was up to about 1 eV too narrow in ionic ones.", "The remaining notes are on the crystal's structure and ground state.", "The gap in r²SCAN+rVV10 is typically 20 to 30% too narrow, by our tests."], "caution": "Some of these results are doubtful; see the notes after them.", "structure": {"cell": {"a": 14.012, "b": 10.871, "c": 7.07, "beta": 90.14}, "sites": [["Ba", "4e", 0, 0.0989, 0.25], ["Ba", "8f", 0.1225, 0.3705, 0.5438], ["In", "8f", 0.2037, 0.1224, 0.9158], ["P", "8f", 0.1162, 0.3253, 0.027], ["P", "8f", 0.1581, 0.0854, 0.568]], "relaxed_in": "r²SCAN+rVV10", "starting_structure": "a calculated one from the Materials Project"}, "values": {"refractive_index_at_long_wavelengths": 2.92, "electronic_permittivity": 8.52, "refractive_index_at_589_nm": 3.57, "refractive_index_at_589_nm_by_polarisation": {"at 35° from c": 3.34, "at 35° from a": 3.52, "along b": 3.83}, "birefringence_at_long_wavelengths": 0.194, "birefringence_at_589_nm": 0.487, "abbe_number": null, "onset_of_direct_absorption_at_1_per_μm_eV": 2.09, "onset_above_band_gap_eV": 0.27, "onset_of_direct_absorption_at_10_per_μm_eV": 2.36, "direct_absorption_at_589_nm_per_μm": 1.2, "efficiency_of_an_ideal_solar_cell_0.5_μm_thick_by_direct_absorption_percent": 21.0}, "ground_state": {"method": "r²SCAN+rVV10", "program": "dft", "energy_above_hull_meV_per_atom": 0, "magnetic_order": "none"}, "notes_on_the_results": {"notes": ["Every transition is moved up by 0.34 eV, which makes the least direct gap 1.82 eV, as in HSE06. That is also its band gap.", "The transition across r²SCAN+rVV10's least direct gap, at Γ, is weak: its Kane energy 2|p|²/m is 0.88 eV, as a mean over polarisations. That is summed over the 2 transitions within about 0.03 eV of the lowest. The first transition at that point whose mean Kane energy is 1 eV or more lies 0.29 eV higher.", "Some polarisation reaches 1 per μm at 1.85 eV, and at 2.23 eV all of them do, a spread of 0.39 eV. The first polarisation lies at 23° from c and the last at 18° from a, 85° apart.", "Up to 9 eV, the mean ε₂, smoothed, has a peak of 12 at 3.8 eV.", "Light of 589 nm lies above the direct gap, so the index there is the real part of a complex one, which we haven't tested and which can change fast with the wavelength. The mean index rises by 0.6045 from 656 to 486 nm, for an Abbe number of 4.3, which doesn't count, since the crystal absorbs at or near those wavelengths.", "Sunlight (AM1.5G) offers 19.1 mA/cm² above the band gap of 1.82 eV, of which a film 500 nm thick on a mirror, with no reflection at its front, absorbs 15.1. With only the radiative loss of a perfect absorber with that gap, a film's efficiency would be 21.0%.", "The remaining notes are on the crystal's structure and ground state.", "Learned potentials relaxed some other structures of this formula and put them higher, and DFT didn't calculate them, so one may still be lower."]}, "run_times": {"this_property": ["HSE06 single point with band energies (18 atoms, 36 k-points, bands at 3 k-points): 26 s on 32 vCPUs (AMD EPYC).", "r²SCAN+rVV10 single point with independent-particle optics, 2 runs (18 atoms, 30 k-points): 52 s (1 k-point for the optics, 59 empty bands) and 15 min (125 empty bands) on 4 vCPUs (AMD EPYC).", "Together these used 77 vCPU-minutes."]}}